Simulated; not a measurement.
{"formula": "Rb2Pt(OH)6", "space_group": "R-3", "property": "band gap", "method": {"name": "HSE06, without phonons or spin–orbit coupling, but for the values that name the coupling", "program": "dft", "known_error": "We have no test on such crystals, and in our tests on nine compounds of Pd, Pt or Ir without moments, none an oxide, fluoride or chloride, HSE06 missed the measured gap by 0.3 eV on average, either way."}, "notes": ["If this gap lies between the filled and the empty d levels of Pt, excitations within that shell can absorb light far below it.", "The change that spin–orbit coupling makes to the gap is from HSE06 made self-consistent with it.", "Coordinates of k are in the reciprocal axes of the conventional cell."], "values": {"band_gap_eV": 4.26, "gap_type": "direct", "valence_top_at": "zone-boundary point k = (0, 0.5, 1)", "conduction_bottom_at": "zone-boundary point k = (0, 0.5, 1)", "least_direct_gap_eV": 4.26, "band_gap_with_spin_orbit_eV": 4.22, "least_direct_gap_with_spin_orbit_eV": 4.22}, "structure": {"cell": {"a": 6.64, "c": 12.974}, "sites": [["Rb", "6c", 0, 0, 0.29], ["Pt", "3a", 0, 0, 0], ["O", "18f", 0.0554, 0.4729, 0.7585], ["H", "18f", 0.0292, 0.5825, 0.7978]], "relaxed_in": "r²SCAN", "starting_structure": "a guess, made by putting other elements into another crystal's structure, and relaxing or resizing it with learned potentials"}, "ground_state": {"method": "r²SCAN", "program": "dft", "energy_above_hull_meV_per_atom": 0, "band_gap_eV": 2.81, "band_gap_with_spin_orbit_eV": 2.76, "magnetic_order": "none"}, "notes_on_the_results": {"notes": ["The valence bands are as high at the zone-boundary point k = (0.5, 0, 0.5), to within 0.01 eV."]}, "run_times": {"this_property": ["HSE06 single point with band energies, 2 runs (15 atoms): 10 s (4×4×4 k-mesh, bands at 1 k-point) and 15 s (3×3×3 k-mesh, bands at 2 k-points) on 16 vCPUs (Intel Xeon).", "HSE06+SOC single point with band energies (15 atoms, 3×3×3 k-mesh, bands at 2 k-points): 1.8 min on 16 vCPUs (Intel Xeon).", "Together these used 36 vCPU-minutes."]}}